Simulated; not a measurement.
{"formula": "LiBa4Ta3O12", "space_group": "P6_3mc", "property": "the electronic and static permittivities, Born charges and optical vibrations at Γ", "method": {"name": "the dielectric response, starting from the crystal as relaxed in PBEsol", "program": "our DFT code", "run_in": "PBEsol", "as_run": ["Our DFT code calculated the response to a field and the vibrations at Γ by perturbation theory in PBEsol, for the relaxed crystal. The k-mesh may be coarse for the vibrations. It wasn't refined further, since a small error in their forces would change the static permittivity by under 4%."], "by_quantity": ["birefringence: PBEsol, of the electrons alone, at long wavelengths; in size", "refractive index: PBEsol, of the electrons alone, at long wavelengths"], "in_general": "Perturbation theory gives the electronic permittivity and, except in most magnets, the Born charges. Where it can't take the ground state's functional, another stands in. Harmonic vibrations give the ions' part. Against measurements, r²SCAN's electronic permittivity was typically 5% off (HSE06's 2%), at worst 31% high or 66% low, and the top frequency 3%. Across 120 crystals, r²SCAN's static permittivity was typically 4% off below 20, and 21% above. Our DFT code gives the electrons' response and force constants. A repeat uses VASP. Our own scripts take slopes where runs give only forces or Berry phases, impose symmetry and sum rules, find the modes, and apply Gonze and Lee's formulas."}, "caution": "Some of these results are doubtful; see the notes after them.", "values": {"electronic_permittivity": 4.78, "static_permittivity": 40.0, "refractive_index": 2.185, "birefringence": 0.067, "lowest_optical_vibration_at_Γ_in_cm⁻¹": 34, "highest_vibration_at_Γ_without_the_longitudinal_shift_in_cm⁻¹": 840, "highest_vibration_at_Γ_with_the_longitudinal_shift_in_cm⁻¹": 840}, "structure": {"cell": {"a": 5.762, "c": 19.029}, "sites": [["Li", "2a", 0, 0, 0.0231], ["Ba", "2a", 0, 0, 0.1857], ["Ba", "2b", "1/3", "2/3", 0.0438], ["Ba", "2b", "1/3", "2/3", 0.4421], ["Ba", "2b", "1/3", "2/3", 0.8204], ["Ta", "2a", 0, 0, 0.3798], ["Ta", "2b", "1/3", "2/3", 0.25], ["Ta", "2b", "1/3", "2/3", 0.6232], ["O", "6c", 0.1687, 0.8313, 0.3108], ["O", "6c", 0.1724, 0.8276, 0.5709], ["O", "6c", 0.1605, 0.8395, 0.9322], ["O", "6c", 0.4994, 0.5006, 0.1927]], "relaxed_in": "PBEsol", "starting_structure": "a measured one from the Crystallography Open Database"}, "notes_on_the_results": {"notes": ["Our DFT code calculated the response to a field and the vibrations at Γ by perturbation theory in PBEsol, for the relaxed crystal. The k-mesh may be coarse for the vibrations. It wasn't refined further, since a small error in their forces would change the static permittivity by under 4%.", "Electronic permittivity ε∞, with the ions held: 4.87 in the plane of a and b and 4.58 along c, with a mean of 4.78. Well below the gap and above the vibrations, the mean gives a refractive index of 2.185, and the birefringence is 0.067, with the lower index for a field along c.", "Born charges in e, as means over directions, with their range over an element's sites: Li +1.27, Ba +2.72 to +3.12, Ta +6.22 to +7.27, O −2.93 to −2.45.", "Static permittivity, with the ions free and the cell held: 46.2 in the plane of a and b and 27.7 along c, with a mean of 40.0. Of the 35.3 that the ions add to the mean, 11.2 comes from the vibration at 180 cm⁻¹ (kinetic energy 71% O and 26% Ta), 7.42 from that at 124 cm⁻¹ (66% Ba, 21% O and 13% Ta) and 4.71 from that at 80 cm⁻¹ (75% Ba, 12% O and 12% Ta). The lowest vibration that adds 0.1 or more is at 76 cm⁻¹ (65% Ba and 28% Ta), and adds 0.47. The polar vibrations' mean frequency, weighted by what each adds and taken over inverse squares, is 127 cm⁻¹.", "Optical vibrations at Γ, without the longitudinal shift, run from 34 to 840 cm⁻¹, and number 117. The lowest one's kinetic energy is 49% Ta, 34% Ba and 16% O, and the highest one's 99% O. With the field that a long polar wave brings, the polar vibrations reach 838 cm⁻¹ at most, so the highest frequency is still the 840 of one that isn't polar."]}, "run_times": {"this_calculation": ["Our DFT code, PBEsol DFPT Γ-point phonons, permittivity and Born charges with their ground state (40 atoms, 32 k-points, 32-point k-mesh for the density and further k-points of its own for the field's response): 2.1 min on 16 vCPUs (AMD EPYC)."]}}